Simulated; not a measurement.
{"formula": "MnNbS4", "space_group": "P2/m", "property": "magnetic moments under pressure", "method": {"name": "r²SCAN+rVV10, from cells of slightly less and more volume with the shape and atoms relaxed, at 0 K", "program": "dft", "known_error": "In our tests of r²SCAN on three strongly magnetic metals, the net moment's fall with pressure was within 12% of the measured one in two of them, but three times too small in YFe₂, and in 29 crystals whose d ln m/d ln V was 1 or more, another meta-GGA found no magnetic order in half, and typically differed by a factor of two in the rest."}, "notes": ["Its molecules, chains or layers are only weakly bound to one another, so the modulus, and any slope per GPa, is rough.", "The remaining notes are on the crystal's structure and ground state.", "Without a U, r²SCAN+rVV10 can turn an insulating sulfide or selenide with moments into a metal, as r²SCAN did GaV₄S₈ in our tests, though most such metals had no gap in HSE06 either.", "r²SCAN+rVV10 can give a metal moments that are too large, or that the real one lacks, and can choose the wrong order."], "values": {"log_moment_slope_with_log_volume": 0.59, "hydrostatic_bulk_modulus_GPa": 30.5}, "structure": {"cell": {"a": 5.923, "b": 3.436, "c": 6.152, "beta": 107.84}, "sites": [["Mn", "1a", 0, 0, 0], ["Nb", "1e", 0.5, 0.5, 0], ["S", "2m", 0.2433, 0, 0.756], ["S", "2n", 0.2391, 0.5, 0.2367]], "relaxed_in": "r²SCAN+rVV10", "starting_structure": "a calculated one from the Alexandria database"}, "ground_state": {"method": "r²SCAN+rVV10", "program": "dft", "energy_above_hull_meV_per_atom": 81, "magnetic_order": "ferromagnetic"}, "notes_on_the_results": {"notes": ["With 2% less and more volume (steps of 0.02 in ln V), and the shape and atoms relaxed, in the same magnetic order, the pressure changes by +0.68 and −0.54 GPa, which is a bulk modulus of 30.5 GPa. Each 1% of volume changes a by 0.17%, b by 0.17% and c by 0.63%, and the angles too.", "The integral of the spin density's size, which is 0.74 μB per atom, changes by −1.15% when squeezed and by +1.22% when stretched, so d ln m/d ln V is 0.59. The net moment changes by −0.038 and +0.042 μB per formula unit."]}, "run_times": {"this_property": ["r²SCAN+rVV10 relaxation in a fixed cell, 9 runs (6 atoms, 756 k-points, spin-polarised): from 17 s (1 step) to 35 s (5 steps) on 16 vCPUs (AMD EPYC), summing to 3.9 min."]}}